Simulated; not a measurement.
{"formula": "Mg2MnSe3", "space_group": "Imm2", "property": "relaxed structure and formation energy", "method": {"name": "r²SCAN+rVV10", "program": "dft", "known_error": "On compounds with a large volume per atom in our tests, it missed measured formation enthalpies by 0.06 eV per atom and volumes by 1.7% on average. Its competing phases and elements may have used any of our builds. Put on one zero, their energies agreed within 0.13 meV per atom in nine of ten, but about one magnetic run in fifty ended in another state."}, "notes": ["A learned potential took the relaxation's first steps, and DFT finished it. No distortion of lower symmetry was looked for, except any that an order of spins or orbitals brings, so the crystal may be unstable against one.", "The hull is built from a list of measured and predicted phases of these elements, in the same method. Most of those were relaxed by a learned potential and then loosely by DFT, which in a few left the potential's cell as it was.", "In our tests the cohesive energies of 22 transition metals missed by 0.4 eV per atom on average, and a compound carries its elements' errors in proportion.", "A label such as Se1 counts that element's sites, in the structure's order.", "The formation energy is relative to hcp Mg, antiferromagnetic δ-Mn (lower in r²SCAN+rVV10 than its usual form) and trigonal Se.", "Its gap is called direct or indirect in the zone of the magnetic cell, which is twice as large as the crystal's primitive cell and folds its bands.", "Without a U, the gap in r²SCAN+rVV10 of a compound with moments on an open d shell can be several times too narrow.", "r²SCAN+rVV10 can choose the wrong magnetic order, or give one to a crystal that really has none."], "structure": {"cell": {"a": 4.164, "b": 12.519, "c": 5.9}, "sites": [["Mg", "4d", 0, 0.3338, 0], ["Mn", "2a", 0, 0, -0.0005], ["Se", "2b", 0, 0.5, 0.2555], ["Se", "4d", 0, 0.1653, 0.2475]], "relaxed_in": "r²SCAN+rVV10", "before_relaxation": {"source": "a calculated one from the Alexandria database", "space_group": "Imm2", "cell": {"a": 4.227, "b": 12.63, "c": 5.953}, "sites": [["Mg", "4d", 0, 0.3342, 0], ["Mn", "2a", 0, 0, 0.0013], ["Se", "2b", 0, 0.5, 0.2583], ["Se", "4d", 0, 0.1646, 0.2471]]}}, "values": {"formation_energy_eV_per_atom": -1.26, "energy_above_hull_meV_per_atom": 32, "cohesive_energy_eV_per_atom": 3.79, "band_gap_eV": 2.8, "gap_is_direct": false, "least_direct_gap_eV": 2.84, "density_g_per_cm3": 3.68, "volume_Å3_per_atom": 25.63, "magnetic_order": "antiferromagnetic", "kind_of_order_is_decided_in_this_method": true, "net_moment_μB_per_formula_unit": 0.0, "dimensions_of_bonding": 3, "is_polar": true, "nearest_neighbours_Å": {"Mn–Se": 2.53, "Mg–Se": 2.56}, "neighbours": {"Mg": "4 Se (2 at 2.56 and 2 at 2.57 Å) [MgSe₄ tetrahedron]", "Mn": "4 Se at 2.53 Å [MnSe₄ tetrahedron]", "Se1": "2 Mn at 2.53 Å and 2 Mg at 2.57 Å", "Se2": "1 Mn at 2.53 Å and 3 Mg (2 at 2.56 and 1 at 2.57 Å)"}, "lowest_mixture_of_other_formulas": [{"formula": "MgSe", "space_group": "Fm-3m", "share_of_atoms": 0.667, "formation_energy_eV_per_atom": -1.473, "structure_is_from": "the Materials Project"}, {"formula": "MnSe", "space_group": "P6_3/mmc", "share_of_atoms": 0.333, "formation_energy_eV_per_atom": -0.93, "structure_is_from": "the Materials Project"}], "energy_above_that_mixture_meV_per_atom": 32}, "notes_on_the_results": {"notes": ["Through its 4 Se, Mg shares corners with 7 Mg (Mg–Se–Mg 108 to 109°) and 5 Mn. Through its 4 Se, Mn shares corners with 10 Mg and 2 Mn (Mn–Se–Mn 111°).", "Learned potentials relaxed some other structures of this formula and put them higher, and DFT didn't calculate them. The nearest is in space group Pnma, and is estimated to lie about 160 meV per atom higher.", "The relaxed crystal is itself among the listed phases, one from Alexandria."]}, "run_times": {"relaxation_and_ground_state": ["The learned potential PET-OMat, first guess at the structure, which DFT may not use (6 atoms): 12 s on 4 vCPUs (AMD EPYC).", "r²SCAN+rVV10 single point, 10 runs (spin-polarised): from 9 s (6 atoms, 64 k-points, light settings) to 32 s (6 atoms, 243 k-points) on 4 vCPUs (AMD EPYC), summing to 2.4 min.", "r²SCAN+rVV10 single point (12 atoms, 147 k-points, spin-polarised): 18 s on 16 vCPUs (AMD EPYC).", "r²SCAN+rVV10 relaxation (6 atoms, 64 k-points, spin-polarised, 4 steps): 17 s on 4 vCPUs (AMD EPYC).", "r²SCAN+rVV10 relaxation (12 atoms, 36 k-points, spin-polarised, 4 steps): 10 s on 16 vCPUs (AMD EPYC).", "r²SCAN+rVV10 single point with band energies, 3 runs (12 atoms, 147 k-points, spin-polarised): from 17 s (bands at 10 k-points) to 34 s (bands at 87 k-points) on 16 vCPUs (AMD EPYC), summing to 71 s.", "Together these used 38 vCPU-minutes."]}}